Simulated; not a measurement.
{"property": "capture of carriers at a defect's level", "host": "monoclinic HfO₂", "formula": "HfO2", "space_group": "P2_1/c", "defect": "Zr on a site of Hf next to an interstitial Li", "symbol": "Zr_Hf–Li_i", "level": "(+1/0)", "series": ["Capture at the levels of Zr_Hf–Li_i in monoclinic HfO₂", "Capture at the (+1/0) level of Zr_Hf in monoclinic HfO₂, alone and with a neighbouring defect", "Capture at the (+1/0) level of Li_i in monoclinic HfO₂, alone and with a neighbouring defect"], "method": "Every value is calculated by DFT, and not measured, in our plane-wave PAW DFT code. Each is under its method's name: the screened hybrid HSE06; DD-r²SCAN, which is r²SCAN with a share of 1/ε∞ = 0.22 of unscreened exact exchange; the middle-range hybrid HISS; or plain r²SCAN, whose gap is too narrow. The cell has 144 sites, on r²SCAN's lattice, with one mean-value k-point and smooth cutoffs centred on 510 eV (HSE06 and HISS) and 540 eV (DD-r²SCAN and r²SCAN). Each charge's start came from a search of many sites, shapes and spins in r²SCAN and HSE06, on an earlier build. HSE06 relaxed those starts. To find two states that a downhill path joins, one charge's structure is then given the other charge and relaxed. Each method relaxed both states at those spins, and followed each along the line through the minima, with closed shells kept unpolarised. Lower electronic states were searched for at both minima's structures, and not at the other points. The points take a looser SCF tolerance than the default, which moved a test's energy by under 0.2 meV. Where the carrier leaves its orbital on the defect, the difference of the two curves is extended as a straight line. Levels have Kumagai and Oba's correction (Phys. Rev. B 89, 195205), and count from that method's own band edges. The ions beyond the cell are added, as a second vibration that a point charge displaces, to the relaxation energies, Huang–Rhys factors, light, barriers and cross-sections. Cross-sections follow Alkauskas, Yan and Van de Walle (Phys. Rev. B 90, 075202), on each method's anharmonic curves. All take HSE06's electron–phonon coupling with the bands within 26 meV of the edge, uncorrected for the cell's charge, and a point charge's Sommerfeld factor at HSE06's harmonic mean mass. That analysis is by our own code. There is no spin–orbit coupling, dispersion term, vibrational entropy or narrowing of the gap by vibrations.", "lab_check": {"result": "This kind missed most of the marks that were set before it was compared with measurements. Only its levels passed. The figures are HSE06's, mostly for Si, Ge and GaN, and no gate oxide or silicon nitride was checked.", "levels": "Passed in HSE06 and DD-r²SCAN, and missed in the other two. 55 of 57 were found, and missed by 0.13 eV on average (10% of the gap), and by up to 0.67. DD-r²SCAN's missed by 0.13, HISS's by 0.18 and r²SCAN's by 0.28. Differences within a host missed by 0.14 eV, which is 90% of their mean size, though those over 0.2 eV had the right sign in 93% of pairs. The only three in oxides (Ga₂O₃ and ZnO) were all about 0.4 eV too shallow (34 to 71% of their depth). HSE06's gaps of GaN and AlN are 8% too narrow, and the other hybrids' 5 to 16% too wide. Oxides' gaps may be further off.", "relaxation_energies": "Missed. 20 were too large by 0.17 eV on average (53% of the measured mean), as an offset and not a factor, and the other hybrids' were larger still. In GaN about 0.07 eV of that comes from how the measured ones are defined. Changes within a host were good to 28%, and those over 0.1 eV had the right sign in 96% of pairs. Ten phonon energies were 37% too low, largely as they leave out the ions beyond the cell.", "light": "Missed. All 16 energies were too low, by 0.45 eV on average (17%; DD-r²SCAN's missed by 12% and HISS's by 11%) and by up to 1.3 in ZnO, though changes over 0.2 eV within a host all had the right sign. Ten widths in GaN were within 11% on average, but their order was unreliable.", "cross_sections": "Missed badly. 30 of 44 got a value. The 16 that release under three times their relaxation energy were off by a median factor of 10, and by up to 10⁵. The other 14 were off by a median factor of about 6,000, and by up to 10¹⁰ or more, nearly all too low, as were all 7 at attractive centres.", "barriers": "Missed. The cross-sections' own had a value for only 11, which missed by 0.02 eV on average, or as much as their size. Of the 16 classical barriers on the curves, 8 were under 0.1 eV, and the rest were 0.12 to 2.3 eV. So a high barrier or a small cross-section here doesn't show that the real capture is slow."}, "known_error": "A random sample, of 69 levels of 25 defects, was repeated in HSE06 in a cell about twice as large, at one k-point. In gaps over 2 eV the levels moved by 0.3% of the gap on average, the relaxation energies by 1.5% of their mean and the barriers by 5% of theirs. In narrower gaps those were 1.3%, 7% and 27%, the last mostly in a few cases. Cross-sections typically moved under twofold, but at worst by over 10⁵ (in Ge). By the later, fuller set of those repeats, about one in nine distances between the minima, and one in seven Huang–Rhys factors, moved by 10% or more. Searching 26 crossings in all coordinates changed their barriers by about 20% of their mean, and lowered 5 by over 0.1 eV. In a small cell, VASP's HSE06 repeated 172 sums of the two relaxation energies to 0.3% of their mean in the wider gaps, and to 0.5% in the narrower. In one more it ended in another electronic state, and was 55% higher. A barrier that rests on an extended curve is rough. Searching 61 defects again, with three times the random moves, found a lower state at 7 of their 183 stable charges (4%).", "definitions": "Q is the mass-weighted distance along the straight line from the higher charge's minimum (x = 0) to the lower's (x = 1). A charge's relaxation energy is its energy at the other's structure above its own minimum. Its phonon energy is from the cell's curvature along Q about that minimum, and its Huang–Rhys factor counts the phonons in its relaxation. A barrier on the curves is the least classical energy at which the two states meet, with the carrier at its band's edge. Tunnelling or a crossing off the line can make a real activation energy far lower, and a repulsive centre's field adds to it. Marcus's is (released − λ)²/4λ, for the mean relaxation energy λ, where the two are within twofold. A capture is inverted if it releases more than the final charge's relaxation energy. Light's energies are vertical ones, between the level and that band's edge. They're given where they lie in the gap and both charges keep the carrier on the defect, and don't show that it glows. A width is at half height, for a Gaussian. It takes one vibration along the line for all those in the cell, and so is narrower than they would give wherever soft and stiff ones both take part. A cross-section is for direct capture by many phonons alone, into one final structure, and is the coefficient over √(3kT/m), with the density-of-states mass. It leaves out capture through excited or hydrogen-like states, other vibrations, Auger capture and light, so a real one can be far larger. The carrier is taken to be in its band, though many oxides trap holes by themselves. A host's atom between the sites, with an empty site beside it, has sometimes just swung aside by about 1 Å, with its bonds whole. A small v is a vacancy.", "notes_with_values_in_HSE06_unless_they_name_another_method": ["In this host HSE06 traps a hole with no defect, about 0.11 eV from its band's edge. So a defect binds one only by as much as its level is deeper than that.", "Some of these results are doubtful; see the notes after them."], "band_gap_eV": {"HSE06": 5.72, "DD-r²SCAN": 6.58, "HISS": 6.58, "r²SCAN": 4.59}, "level_above_valence_band_eV": {"HSE06": 5.13, "DD-r²SCAN": 5.6, "HISS": 5.78, "r²SCAN": 4.29}, "distance_between_the_minima_u½Å": {"HSE06": 1.92, "DD-r²SCAN": 3.06, "HISS": 2.96, "r²SCAN": 1.76}, "longest_move_of_an_atom_Å": {"HSE06": 0.24, "DD-r²SCAN": 0.71, "HISS": 0.68, "r²SCAN": 0.17}, "part_of_each_relaxation_energy_from_ions_beyond_the_cell_eV": 0.28, "states": [{"charge": 1, "net_spin_μB": 0, "structure_in_HSE06": "One Zr lies on a 7-fold site of Hf, with 7 O at 2.07 to 2.27 Å and 1 Li at 2.43 Å. One Li lies between the sites, with 5 O at 1.79 to 2.18 Å, 1 Zr at 2.43 Å and 2 Hf at 2.59 to 2.83 Å. Those two atoms are 2.43 Å apart.", "relaxation_energy_eV": {"HSE06": 0.94, "DD-r²SCAN": 0.96, "HISS": 1.01, "r²SCAN": 0.84}, "phonon_energy_meV": {"HSE06": 39, "DD-r²SCAN": 31, "HISS": 32, "r²SCAN": 39}, "Huang_Rhys_factor": {"HSE06": 20.0, "DD-r²SCAN": 25.0, "HISS": 26.0, "r²SCAN": 18.0}}, {"charge": 0, "net_spin_μB": 1, "structure_in_HSE06": "One Zr lies on a 7-fold site of Hf, with 7 O at 2.09 to 2.28 Å and 1 Li at 2.42 Å. One Li lies between the sites, with 5 O at 1.84 to 2.23 Å, 1 Zr at 2.42 Å and 1 Hf at 2.58 Å. Those two atoms are 2.42 Å apart.", "relaxation_is_a_rough_one_from_an_extended_curve_in": "HSE06, DD-r²SCAN, HISS and r²SCAN", "relaxation_energy_eV": {"HSE06": 0.78, "DD-r²SCAN": 0.87, "HISS": 0.95, "r²SCAN": 0.66}, "phonon_energy_meV": {"HSE06": 36, "DD-r²SCAN": 25, "HISS": 27, "r²SCAN": 34}, "Huang_Rhys_factor": {"HSE06": 17.0, "DD-r²SCAN": 27.0, "HISS": 28.0, "r²SCAN": 15.0}}], "electron_capture": {"reaction": "Zr_Hf–Li_i(+1) + e⁻ → Zr_Hf–Li_i(0)", "centre": "attractive", "energy_released_eV": {"HSE06": 0.59, "DD-r²SCAN": 0.98, "HISS": 0.8, "r²SCAN": 0.29}, "barrier_rests_on_an_extended_curve_in": "HSE06, DD-r²SCAN, HISS and r²SCAN", "barrier_on_the_curves_eV": {"HSE06": 0.01, "DD-r²SCAN": 0.01, "HISS": 0.01, "r²SCAN": 0.06}, "Marcus's_barrier_eV": {"HSE06": 0.02, "DD-r²SCAN": 0.0, "HISS": 0.01, "r²SCAN": 0.07}, "absorbed_light_that_frees_the_carrier_eV": {"HSE06": 1.53, "DD-r²SCAN": 1.94, "HISS": 1.81, "r²SCAN": 1.13}, "doubts_on_the_cross_section": "A value over 2.7e-14 cm² passes what s-wave scattering allows at 300 K, so it only shows that the capture is very fast.", "direct_multiphonon_cross_section_at_300_K_cm²": {"HSE06": 4.5e-13, "r²SCAN": 9e-14}, "in_HSE06": {"coupling_eV_per_u½Å": 0.079, "coupling_taken_at": "Zr_Hf–Li_i(0)", "Sommerfeld_factor_at_300_K": 10.0, "coefficient_at_300_K_cm³_per_s": 4.2e-06, "cross_section_cm²": {"150 K": 9.6e-13, "450 K": 2.8e-13}, "its_activation_energy_near_300_K_eV": -0.03}}, "hole_capture": {"reaction": "Zr_Hf–Li_i(0) + h⁺ → Zr_Hf–Li_i(+1)", "centre": "neutral", "energy_released_eV": {"HSE06": 5.13, "DD-r²SCAN": 5.6, "HISS": 5.78, "r²SCAN": 4.29}, "barrier_on_the_curves_eV": {"HSE06": "over 2.5", "DD-r²SCAN": "over 2.5", "HISS": "over 2.5", "r²SCAN": "over 2.5"}, "Marcus's_barrier_eV": {"HSE06": "over 2.5", "DD-r²SCAN": "over 2.5", "HISS": "over 2.5", "r²SCAN": "over 2.5"}, "emitted_light_eV": {"HSE06": 4.19, "DD-r²SCAN": 4.64, "HISS": 4.77, "r²SCAN": 3.45}, "its_width_at_0_K_eV": {"HSE06": 0.53, "DD-r²SCAN": 0.44, "HISS": 0.46, "r²SCAN": 0.52}, "doubts_on_the_cross_section": "In HSE06 the capture releases over three times its relaxation energy, where one vibration gives far too little, and other routes usually take over.", "direct_multiphonon_cross_section_at_300_K_cm²": {"HSE06": "under 1e-24", "r²SCAN": "under 1e-24"}, "in_HSE06": {"coupling_eV_per_u½Å": 0.013, "coupling_taken_at": "Zr_Hf–Li_i(0)", "Sommerfeld_factor_at_300_K": 1.0}}, "agreement_between_methods": {"the_level_lies": {"in the gap's upper half": "HSE06, DD-r²SCAN, HISS and r²SCAN"}, "the_lower_barrier_on_the_curves_is": {"the electron's": "HSE06, DD-r²SCAN, HISS and r²SCAN"}, "the_electron's_capture_is": {"not inverted": "HSE06, HISS and r²SCAN", "inverted": "DD-r²SCAN"}, "the_hole's_capture_is": {"inverted": "HSE06, DD-r²SCAN, HISS and r²SCAN"}, "range_of_λ_among_the_hybrids_as_percent_of_its_mean": 13}, "atoms_in_HSE06": {"orbital_that_takes_the_carrier": "By Löwdin's projections at x = 0.5 and one k-point, which can make like atoms differ, it has 51% on Zr1 (mostly d) and 9% on Hf4 (mostly d), and 4% on the half of the atoms that is furthest from the defect.", "bonds_and_near_distances_that_change_most_Å_from_+1_to_0": ["O3–Li1 2.050 → 2.235", "O7–Li1 2.163 → 1.998", "O6–Li1 2.177 → 2.023", "Hf2–Li1 2.825 → 2.978", "O5–Hf3 2.251 → 2.143", "O7–Zr1 2.122 → 2.212"], "columns": "atom | place at x = 0, in Å from the defect's middle | move to x = 1, in Å | moments at x = 0 and 1, in μB | Bader charges likewise", "nearest_atoms": ["Zr1 | -0.67 -0.27 0.98 | -0.07 -0.04 0.02 | 0.00 0.50 | 2.69 2.32", "Li1 | 0.67 0.27 -0.98 | 0.13 -0.10 0.17 | 0.00 0.01 | 0.87 0.87", "O1 | 1.61 1.70 -1.52 | -0.01 -0.02 0.02 | 0.00 0.00 | -1.41 -1.41", "O2 | 1.05 -0.81 -2.44 | 0.01 0.01 -0.01 | 0.00 0.00 | -1.41 -1.41", "O3 | -1.12 1.20 -0.58 | -0.04 0.02 -0.01 | 0.00 0.01 | -1.44 -1.43", "O4 | 0.18 -0.91 2.76 | -0.02 0.01 0.02 | 0.00 0.01 | -1.35 -1.36", "O5 | -2.17 -1.39 1.88 | -0.16 -0.01 0.08 | 0.00 0.05 | -1.40 -1.43", "O6 | 0.63 -1.64 0.07 | 0.05 -0.03 -0.04 | 0.00 0.03 | -1.38 -1.40", "O7 | 1.14 0.83 1.06 | 0.03 -0.03 -0.01 | 0.00 0.01 | -1.39 -1.40", "O8 | -1.66 1.31 2.06 | -0.03 0.04 0.01 | 0.00 0.02 | -1.40 -1.41", "O9 | -1.72 -1.28 -0.77 | -0.03 -0.01 -0.04 | 0.00 0.02 | -1.41 -1.42", "Hf1 | 2.90 0.21 -2.29 | 0.00 0.00 -0.01 | 0.00 0.00 | 2.75 2.74", "Hf2 | -0.12 2.85 -1.80 | -0.01 -0.03 0.01 | 0.00 0.00 | 2.76 2.76", "Hf3 | -3.24 0.21 3.05 | 0.01 0.00 0.00 | 0.00 0.04 | 2.77 2.75", "Hf4 | -2.79 -2.84 0.40 | 0.05 0.03 0.02 | 0.00 0.10 | 2.77 2.72"]}, "curves_in_HSE06": {"columns": "x | Q in u½Å | the cell's energy in eV above its own minimum, of Zr_Hf–Li_i(+1) | of Zr_Hf–Li_i(0). Brackets mark a point that the curve leaves out, as one charge's electrons are changing their state there or before it, and a dash one that wasn't obtained.", "points": ["-1.94 | -3.71 | 2.605 | –", "-1.43 | -2.74 | 1.405 | –", "-0.94 | -1.81 | 0.604 | –", "-0.46 | -0.88 | 0.142 | (0.656)", "0.00 | 0.00 | 0.000 | (0.445)", "0.25 | 0.48 | 0.041 | 0.290", "0.50 | 0.96 | 0.165 | 0.136", "0.75 | 1.44 | 0.369 | 0.035", "1.00 | 1.92 | 0.653 | 0.000", "1.50 | 2.87 | 1.459 | 0.149", "2.00 | 3.83 | 2.576 | 0.607", "2.51 | 4.81 | 4.035 | 1.404", "3.04 | 5.83 | 5.895 | 2.603"]}, "host_crystal": {"primitive_cell_Å": ["5.1136 0.0000 -0.0068", "0.0000 5.1816 0.0000", "-0.8647 0.0000 5.2237"], "supercell_matrix": [[-1, 2, -1], [1, 2, 1], [2, -1, -1]], "nearest_image_Å": 12.4, "means_over_directions_in_r²SCAN": {"optical_permittivity": 4.55, "static_permittivity": 17.6, "mean_longitudinal_optical_phonon_meV": 83}, "masses_of_one_band_and_valley_in_HSE06": {"electron": {"density_of_states": 1.6, "harmonic_mean": 1.3}, "hole": {"density_of_states": 3.1, "harmonic_mean": 2.7}}}, "notes_on_the_results": {"notes_with_values_in_HSE06_unless_they_name_another_method": ["This Zr_Hf–Li_i(+1) lies 0.03 eV above the lowest that was found at that charge. The level between the two charges' lowest states is at 5.16 eV from the valence band's edge.", "In DD-r²SCAN and HISS an atom ended over 0.25 Å from its start, so the values are for another structure than HSE06's.", "In DD-r²SCAN and HISS an atom moves by over 0.6 Å, so one straight vibration describes the change only roughly."]}, "run_times": ["HSE06 relaxation and search for lower electronic states in our DFT code, 3 runs (145 atoms): 30 to 39 s each on one H100.", "HSE06 in our DFT code: both charges' relaxations, the points of both curves, and the searches for lower electronic states (145 atoms): 269 s on one H100.", "HSE06 relaxation of the perfect supercell, and band edges in the primitive cell, in our DFT code (144 atoms): 19 s on one H200.", "HSE06 electron–phonon couplings with the band edges in our DFT code (145 atoms): 170 s on one H100.", "DD-r²SCAN in our DFT code: both charges' relaxations, the points of both curves, and the searches for lower electronic states (145 atoms): 365 s on one H100.", "DD-r²SCAN relaxation of the perfect supercell, and band edges in the primitive cell, in our DFT code (144 atoms): 17 s on one H200.", "HISS in our DFT code: both charges' relaxations, the points of both curves, and the searches for lower electronic states (145 atoms): 516 s on one H100.", "HISS relaxation of the perfect supercell, and band edges in the primitive cell, in our DFT code (144 atoms): 49 s on one H200.", "r²SCAN in our DFT code: both charges' relaxations, the points of both curves, and the searches for lower electronic states (145 atoms): 1,391 s on 32 vCPUs (AMD EPYC 9755).", "r²SCAN relaxation of the perfect supercell, and band edges in the primitive cell, in our DFT code (144 atoms): 20 s on 32 vCPUs (AMD EPYC)."]}